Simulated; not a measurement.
{"formula": "MgAg3Ga2", "space_group": "Cmmm", "property": "orbital make-up of the electronic states", "method": {"name": "r²SCAN, with Löwdin's projections of the states", "program": "our DFT code", "known_error": "In our tests on 61 crystals, our DFT code and VASP agreed within 0.05 eV on a centre and 1 point on a share nine times in ten, but another choice of orbitals often changes a share by 10 to 60% of itself, and typically moves a centre by 0.1 eV, or by 0.3 for an early metal's d and 0.7 for a metal's p."}, "notes": ["Our DFT code projects the states on free atoms' orbitals, made orthogonal by Löwdin's method, and our own script averages over energy, so counts and shares are approximate.", "A shell's centre is the mean energy of the middle 80% of its filled states, over all its element's atoms, and its marks are the means around their 10% and 90% points. Its count includes its share of the bonds, so a formally empty shell has one too.", "Energies are from the Fermi level, and states are counted down to −12 eV, or −17 for Ga 4s and Ga 4p. A shell may have gaps between its marks, so its centre is a mean and needn't be a level. Weight in a distant band can pull a mark far out, and the centre too.", "Densities of states are of both spins, and are converged to about 5%, except beside narrow peaks and in dips. Those at the Fermi level are averaged over about 0.1 eV, so beside a steep edge they take in its tail.", "The rest of the states lies in shells that aren't named, such as most elements' outer s, or in no orbital, as between the atoms. Most metals' empty p shells aren't projected on, so their neighbours' counts and shares take in part of that weight."], "values": {"filled_shells": {"Ag 4d": {"electrons_per_atom": 9.8, "centre_eV": -5.32, "lower_mark_eV": -6.4, "upper_mark_eV": -4.2}, "Ga 4s": {"electrons_per_atom": 1.4, "centre_eV": -6.24, "lower_mark_eV": -9.4, "upper_mark_eV": -1.2}, "Ga 4p": {"electrons_per_atom": 2.6, "centre_eV": -3.44, "lower_mark_eV": -7.4, "upper_mark_eV": -0.5}}, "states_at_the_fermi_level_per_eV_per_atom": 0.3, "mean_states_per_eV_per_atom_in_ranges_from_the_fermi_level": {"−1.5 to 0 eV": 0.32, "−0.3 to 0 eV": 0.31, "0 to 0.3 eV": 0.28, "0 to 1.5 eV": 0.26}, "shares_at_the_fermi_level_percent": {"Ga 4p": 52, "Ga 4s": 13, "Ag 4d": 10, "the rest": 26}, "states_at_the_fermi_level_per_eV_per_atom_of_its_element": {"Ag 4d": 0.057, "Ga 4s": 0.12, "Ga 4p": 0.46}}, "structure": {"cell": {"a": 4.065, "b": 12.302, "c": 4.123}, "sites": [["Mg", "2a", 0, 0, 0], ["Ag", "2c", 0.5, 0, 0.5], ["Ag", "4j", 0, 0.1658, 0.5], ["Ga", "4i", 0, 0.3272, 0]], "relaxed_in": "r²SCAN", "starting_structure": "a calculated one from the Alexandria database"}, "ground_state": {"method": "r²SCAN", "program": "our DFT code", "energy_above_hull_meV_per_atom": 43, "magnetic_order": "none"}, "notes_on_the_results": {"notes": ["Within 1.5 eV of the Fermi level the density of states, per eV and atom and averaged over about 0.1 eV, is highest (0.33) at +1.35 eV. Within 1.5 eV of the Fermi level it is lowest (0.22) at +0.60 eV."]}, "run_times": {"this_property": ["Our DFT code, r²SCAN single point with density of states (6 atoms, 9×9×9 k-mesh, 4,624-point k-mesh for the density of states): 22 s on 16 vCPUs (AMD EPYC)."]}}